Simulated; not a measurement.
{"formula": "MnRu2", "space_group": "C2/m", "property": "altermagnetism and spin splitting", "method": {"name": "r²SCAN", "program": "dft", "known_error": "Its classing of a given order agreed with a second analysis for all 137 antiferromagnets in our tests, so it is as sure as the calculated order and structure."}, "notes": ["The remaining notes are on the crystal's structure and ground state.", "r²SCAN can give a metal moments that are too large, or that the real one lacks, and can choose the wrong order.", "r²SCAN's large moments on Mn made several metals' volumes over 5% too large in our tests."], "caution": "The crystal's structure or ground state is in some doubt; see the notes after the results.", "values": {"is_altermagnet": false, "largest_spin_moment_within_a_sphere_μB": 3.42}, "structure": {"cell": {"a": 9.666, "b": 2.722, "c": 6.357, "beta": 104.77}, "sites": [["Mn", "4i", 0.0254, 0, 0.3042], ["Ru", "4i", 0.3012, 0, 0.3601], ["Ru", "4i", 0.3593, 0, 0.9707]], "relaxed_in": "r²SCAN", "starting_structure": "a calculated one from the Alexandria database"}, "ground_state": {"method": "r²SCAN", "program": "dft", "energy_above_hull_meV_per_atom": 26, "magnetic_order": "antiferromagnetic"}, "notes_on_the_results": {"notes": ["In the calculated order, spins are opposed in all of the Mn–Mn pairs at 2.66 Å and in all at 2.72 Å. The real crystal's pattern can be another.", "It isn't an altermagnet, since a translation takes one spin's atoms to the other's, which makes the two spins' bands the same at every k-point. None of the orders that were searched is one.", "The remaining notes are on the crystal's structure and ground state.", "In its magnetic order, a distortion strains the crystal by up to 0.3% and shifts atoms by up to 0.02 Å, which is averaged out in the structure that is given."]}}